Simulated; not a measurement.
{"formula": "CaBiO3", "space_group": "R3", "property": "surface energy and band edges", "of": {"face": "(0 1 -1 2)", "terminations": ["O, with O at 0.22 Å and CaBi at 0.42 Å beneath it as cut", "2 O, with CaBi at 0.24 Å beneath it as cut"]}, "method": {"name": "r²SCAN on a slab", "program": "dft"}, "notes": ["The cut breaks 5.7 Bi–O (2.08 to 2.48 Å) and 5.7 Ca–O (2.30 to 2.35 Å) bonds per nm², for the two new faces together.", "The slab's two sides differ, so its energy and stress are their means, and any pair of numbers is in the order of the terminations.", "The slab is bare and stoichiometric. A learned potential (PET-OMat) chose its cut.", "The values leave out spin–orbit coupling.", "The remaining notes are on the crystal's structure and ground state.", "The gap in r²SCAN is typically 20 to 30% too narrow, by our tests."], "caution": "Some of these results are doubtful; see the notes after them.", "values": {"mean_surface_energy_J_per_m2": null, "ionisation_energy_eV": null, "electron_affinity_eV": null}, "structure": {"cell": {"a": 5.881, "c": 14.836}, "sites": [["Ca", "3a", 0, 0, 0], ["Ca", "3a", 0, 0, 0.2218], ["Bi", "3a", 0, 0, 0.5028], ["Bi", "3a", 0, 0, 0.7159], ["O", "9b", 0.0677, 0.3403, 0.7813], ["O", "9b", 0.0711, 0.6801, 0.2821]], "relaxed_in": "r²SCAN", "starting_structure": "a calculated one from the Open Quantum Materials Database", "slab": {"atoms": 50, "thickness_A": 21.0, "surface_cell": {"a": 5.88, "b": 6.0, "gamma": 90.0}}}, "ground_state": {"method": "r²SCAN", "program": "dft", "energy_above_hull_meV_per_atom": 0, "magnetic_order": "none"}, "notes_on_the_results": {"notes": ["As cut, the slab has an electric field inside, from a polar cut or from charge that passes between its sides, and it wasn't relaxed. Another termination of this face needn't have one. Such a field tilts a slab's levels, and makes its energy depend on its thickness. So its figures are unreliable, and none is given as a value."], "on_the_method": {"known_error": "None applies, since it gives no value."}}, "run_times": {"this_property": ["The learned potential PET-OMat, first guess at the structure, which DFT may not use (10 atoms): 7 s on 4 vCPUs (AMD EPYC).", "The learned potential PET-OMat, screening and relaxations of candidate slabs, 5 runs (at most 128 atoms): from 78 s (1 face) to 8.1 min (15 faces) on 16 vCPUs (AMD EPYC), summing to 16 min.", "r²SCAN single point, 27 runs: from 12 s (20 atoms, 72 k-points) to 9.2 min (100 atoms, 60 k-points, cell with vacuum) on 16 vCPUs (AMD EPYC), summing to 56 min.", "r²SCAN single point, 8 runs: from 12 s (10 atoms, 96 k-points) to 33 s (20 atoms, 40 k-points) on 4 vCPUs, summing to 2.9 min.", "r²SCAN relaxation in a fixed cell, 3 runs (cell with vacuum): from 14 s (30 atoms, 9 k-points, 7 steps) to 74 s (50 atoms, 49 k-points, 9 steps) on 16 vCPUs (AMD EPYC), summing to 1.9 min.", "HSE06 single point with band energies (10 atoms, 4×4×4 k-mesh, bands at 3 k-points): 22 s on 16 vCPUs (AMD EPYC).", "r²SCAN single point with band energies (10 atoms, 4×4×4 k-mesh, bands at 1 k-point): 6 s on 4 vCPUs (AMD EPYC).", "HSE06 single point (30 atoms, 16 k-points, cell with vacuum): 64 s on 16 vCPUs (AMD EPYC).", "Together these used 20 vCPU-hours.", "These runs were for 9 cuts of its faces together."]}}